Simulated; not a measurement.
{"material": "amorphous TeO₂", "defect": "interstitial H", "method": "These results are calculated by density functional theory, in the hybrid HSE06 unless a key names another functional. The film is modelled by 6 periodic cells, with no surface, which were chosen from 8 for a low energy and a wide gap. First the learned potential PET-MAD-S 1.6 quenched them from the melt at about 50 K/ps, with springs to keep hot anions from pairing. r²SCAN then aged each by keeping whichever of over 100 local disturbances lowered it, and r²SCAN+rVV10 relaxed it to zero stress. Plain r²SCAN then relaxed its atoms once more. Each site is a random hollow of a cell. The film only relaxes about the defect, and isn't melted or annealed with it, so an impurity that was there during growth may be bonded otherwise. The search can move the defect by a bond or more, and to another place at each charge. Our plane-wave PAW DFT code relaxed each charge at fixed volume and spin, first in r²SCAN (500 eV) from distorted starts and from the neighbouring charges' structures, and then in HSE06 (450 eV) from the best of those, at Γ. Spin–orbit coupling and zero-point motion are left out. Charged cells have Kumagai and Oba's correction, and vertical levels that of Gake et al., both in our own code, with the film's dielectric constants from perturbation theory in r²SCAN, at Γ in one to three of its cells.", "known_error": "In our tests, mostly on vacancies, H and main-group guests in oxides and nitrides, a site's thermodynamic level in HSE06 moved by 0.05 eV in VASP at the same structures (root mean square), by 0.2 in a cell four times as large, and by 0.2 with 60% more starts, which moved a mean of six sites by 0.1. Most hardly moved, and a few by 1 eV or more. Those starts moved HSE06's vertical levels by 0.4 eV, and formation energies in both HSE06 and r²SCAN by 0.2, apart from two sites in Si₃N₄. Where we compared them, HSE06's gaps of such cells lay from about 1.5 eV under measured ones (SiO₂ and AlN) to about 1 over (Nb₂O₅), so whether a level near an edge is in a real film's gap isn't settled.", "check_against_measurements": "In HSE06, eleven vertical levels in amorphous oxides were 0.9 eV from measured absorption, photoemission and detrapping energies (root mean square), which misses our bar of 0.6, though an absorption also has the attraction that these leave out. The error in a change was 1.2 eV, against 2.1 for predicting none. HSE06's thermodynamic levels in two silicate glasses failed against redox potentials in melts: under 80% of pairs were in order, and changes were worse than predicting none. A melt compensates each charge and these cells don't, and the errors follow the defect's charge, by about 1 eV for each unit.", "definitions": "A level is the Fermi level at which two relaxed charges are equal in energy, whatever barrier lies between them. A vertical level keeps the atoms of its first charge, and has no attraction between electron and hole. Each method's edges are its own highest filled and lowest empty levels of the same cell with nothing added. They can be tail states, and they and the film's own traps can lie on the miscoordinated atoms that a fast quench leaves. U is the level at which a charge gains an electron less that at which it loses one. It is given only at sites where every carrier is on or beside the defect, so its mean needn't be the difference of the mean levels. A carrier counts as spread if under about half of it lies in a sphere of 15 atoms' volume. So small a cell can't hold a shallow, hydrogen-like state. A state with no unpaired electron is spin-restricted. Each method has its own state of each charge, which is the lowest that it found, except that one with a spread carrier has to be 0.7 eV lower to count, and one with a carrier trapped elsewhere 0.5 eV. Charges that weren't tried can be lower, as the film itself can trap further carriers. A bond is any contact within 0.45 Å of the covalent radii's sum that no third atom bridges at over 80°. Formation energies have the Fermi level at the method's own valence edge, and exchange atoms with H₂ molecules. They leave out what the glass itself gained, where undoing the defect shows a gain. An atom's spin or share is that in its Voronoi cell.", "charges_tried": ["+1", "0", "−1"], "site": "2 of 6", "place_angstrom": [3.62, 4.58, 11.05], "the_host_cells_atoms_by_number_of_bonds_in_r2scan": {"O": {"1": 3, "2": 61, "3": 4}, "Te": {"3": 4, "4": 23, "5": 7}}, "structure_before_relaxing_made_from_the_r2scan_host": {"lattice_angstrom": [[11.875, -0.274, -0.096], [-0.276, 11.321, -0.369], [-0.094, -0.368, 12.148]], "positions_angstrom": {"O1": [9.17, 8.44, 3.34], "O2": [10.8, 4.76, 4.4], "O3": [7.98, 9.29, 10.76], "O4": [1.72, 1.35, 4.71], "O5": [10.44, 8.82, 9.7], "O6": [8.08, 7.05, 5.63], "O7": [1.74, 7.91, 6.35], "O8": [5.51, 1.97, 8.51], "O9": [10.52, 5.66, -0.03], "O10": [5.07, 6.72, 0.19], "O11": [6.28, 2.93, 11.0], "O12": [9.37, 10.06, 1.0], "O13": [4.17, 10.46, 2.33], "O14": [7.7, 7.61, 0.22], "O15": [1.58, 10.62, 2.7], "O16": [9.9, 0.14, 11.17], "O17": [0.99, 3.22, 6.39], "O18": [2.23, 3.52, 2.5], "O19": [8.88, -0.44, 8.78], "O20": [7.36, 4.9, 0.74], "O21": [0.76, 5.77, 2.8], "O22": [0.25, 9.66, 0.37], "O23": [8.53, 2.53, 0.25], "O24": [11.3, 3.49, 1.81], "O25": [9.16, 2.51, 4.29], "O26": [6.37, 0.88, 1.3], "O27": [0.35, 1.1, 0.58], "O28": [8.55, 2.21, 9.59], "O29": [0.3, 5.45, 7.47], "O30": [3.61, 11.14, 4.86], "O31": [8.28, 4.85, 3.25], "O32": [1.96, 0.86, 10.49], "O33": [6.3, 7.31, 8.41], "O34": [2.4, 10.84, -0.3], "O35": [9.06, -0.07, 3.71], "O36": [6.24, 4.85, 7.01], "O37": [5.52, 9.55, 0.29], "O38": [9.56, 2.47, 6.93], "O39": [11.2, 7.95, 7.11], "O40": [9.17, 9.71, 5.78], "O41": [3.91, 3.78, 5.82], "O42": [6.52, 9.47, 6.56], "O43": [0.54, 4.77, 10.27], "O44": [11.07, 10.39, 7.67], "O45": [6.29, 0.84, 3.87], "O46": [3.74, 2.68, 10.6], "O47": [1.04, 10.4, 5.82], "O48": [3.45, 1.93, 0.84], "O49": [1.85, 7.15, 0.04], "O50": [6.03, 10.06, 9.38], "O51": [10.93, 2.6, 11.46], "O52": [3.94, 6.44, 6.24], "O53": [4.9, 3.08, 2.72], "O54": [6.54, 3.3, 4.79], "O55": [8.67, 6.76, 9.83], "O56": [5.05, 7.75, 4.2], "O57": [4.21, 10.77, 7.48], "O58": [4.13, 5.55, 2.65], "O59": [2.5, 7.72, 3.89], "O60": [6.91, 4.81, 9.49], "O61": [3.84, 7.98, 10.49], "O62": [1.45, 7.14, 9.38], "O63": [10.05, 4.32, 8.85], "O64": [6.67, 6.88, 2.59], "O65": [2.94, 1.52, 7.27], "O66": [0.37, 8.28, 2.51], "O67": [1.61, 5.4, 5.06], "O68": [11.09, 0.78, 5.24], "Te69": [2.08, 4.7, 6.76], "Te70": [0.09, 4.82, 0.13], "Te71": [6.03, 10.66, 1.96], "Te72": [0.67, 7.16, 4.13], "Te73": [8.23, 6.32, 1.64], "Te74": [4.78, 7.26, 2.29], "Te75": [3.58, 8.12, 5.48], "Te76": [1.05, 1.15, 6.46], "Te77": [11.56, 5.77, 9.03], "Te78": [0.85, 9.36, 7.4], "Te79": [3.68, 0.81, 11.28], "Te80": [3.72, 3.85, 1.44], "Te81": [10.1, 9.98, 2.67], "Te82": [9.26, 0.92, 5.47], "Te83": [10.19, 2.45, 8.7], "Te84": [7.76, 8.7, 4.92], "Te85": [10.34, 1.6, 0.57], "Te86": [5.13, 3.48, 9.51], "Te87": [4.66, 0.97, 6.77], "Te88": [5.34, 4.9, 5.34], "Te89": [9.64, 9.16, 7.8], "Te90": [7.59, 5.99, 8.17], "Te91": [9.02, 4.38, 4.88], "Te92": [9.47, 8.36, -1.06], "Te93": [6.72, 2.46, 2.99], "Te94": [8.04, -0.22, 10.44], "Te95": [0.83, -0.55, 11.47], "Te96": [0.47, 3.98, 3.51], "Te97": [8.08, 3.63, 11.23], "Te98": [1.73, 9.13, 1.4], "Te99": [5.32, 9.12, 7.94], "Te100": [5.81, 7.73, 11.31], "Te101": [2.72, 6.45, 10.64], "Te102": [3.21, 0.54, 3.6], "H103": [3.62, 4.58, 11.05]}}, "gap_in_hse06_ev": 3.9, "gap_in_r2scan_ev": 3.06, "levels": [{"charges": "+1/0", "above_valence_edge_in_hse06_ev": 2.8, "below_conduction_edge_in_hse06_ev": 1.09, "above_valence_edge_in_r2scan_ev": 2.31, "notes_on_hse06": ["Here the spin changes on the atoms beside the H, and hardly on the H itself."]}, {"charges": "0/−1", "above_valence_edge_in_hse06_ev": 2.18, "below_conduction_edge_in_hse06_ev": 1.72, "above_valence_edge_in_r2scan_ev": 1.8, "notes_on_hse06": ["Here the spin changes on the atoms beside the H, and hardly on the H itself."]}, {"charges": "+1/−1", "above_valence_edge_in_hse06_ev": 2.49, "below_conduction_edge_in_hse06_ev": 1.4, "above_valence_edge_in_r2scan_ev": 2.06}], "vertical_levels": [{"from_charge": "0", "to_charge": "+1", "above_valence_edge_in_hse06_ev": 0.31, "below_conduction_edge_in_hse06_ev": 3.58}, {"from_charge": "0", "to_charge": "−1", "above_valence_edge_in_hse06_ev": 3.18, "below_conduction_edge_in_hse06_ev": 0.71}, {"from_charge": "−1", "to_charge": "0", "above_valence_edge_in_hse06_ev": 0.85, "below_conduction_edge_in_hse06_ev": 3.04}], "u_by_charge_in_hse06_ev": {"0": -0.62}, "states_in_hse06": [{"charge": "+1", "unpaired_electrons": 0, "carriers": "on or beside the defect", "lowest_of_the_charges_tried_at_fermi_levels": "below 2.49 eV", "formation_energy_in_hse06_ev": -2.5, "formation_energy_in_r2scan_ev": -2.04, "correction_included_in_hse06_ev": 0.1, "bonds_of_the_added_H": "O at 0.97 Å", "unpaired_electrons_tried_in_either_method": [0], "starts": {"HSE06": 1, "r²SCAN": 26}, "largest_force_ev_per_angstrom": 0.039, "relaxed_positions_of_atoms_that_moved_over_0.15_angstrom": {"O6": [8.1, 7.16, 5.75], "O8": [5.75, 2.13, 8.42], "O13": [4.2, 10.52, 2.5], "O17": [0.58, 3.03, 6.6], "O27": [0.46, 1.11, 0.41], "O30": [3.49, 11.34, 5.03], "O32": [2.23, 0.53, 10.44], "O34": [2.42, 10.69, -0.14], "O38": [9.44, 2.32, 6.94], "O40": [9.05, 9.87, 5.75], "O41": [4.15, 3.3, 5.9], "O46": [3.93, 2.41, 10.55], "O47": [0.72, 10.23, 5.6], "O52": [3.77, 6.13, 6.28], "O54": [6.72, 3.31, 4.69], "O56": [5.04, 7.49, 4.27], "O57": [4.27, 10.94, 7.57], "O59": [2.53, 7.53, 3.91], "O63": [10.14, 4.29, 8.72], "O65": [3.1, 1.7, 7.58], "O67": [1.56, 5.05, 5.05], "O68": [10.97, 0.67, 5.28], "Te69": [1.83, 4.41, 6.79], "Te75": [3.58, 7.82, 5.54], "Te76": [0.76, 0.92, 6.33], "Te78": [0.81, 9.28, 7.26], "Te79": [3.86, 0.66, 11.39], "Te82": [9.08, 0.85, 5.43], "Te87": [4.81, 1.14, 6.82], "Te88": [5.31, 4.63, 5.33], "Te95": [0.93, -0.68, 11.48], "H103": [2.98, 1.23, 8.42]}}, {"charge": "0", "unpaired_electrons": 1, "carriers": "on or beside the defect", "formation_energy_in_hse06_ev": 0.3, "formation_energy_in_r2scan_ev": 0.27, "bonds_of_the_added_H": "O at 0.97 Å", "atoms_with_most_spin": [{"atom": "Te80", "spin": 0.65, "from_the_added_atom_angstrom": 2.9, "bonds": "O at 1.93, O at 2.00, O at 2.16 Å"}], "unpaired_electrons_tried_in_either_method": [1], "starts": {"HSE06": 1, "r²SCAN": 40}, "largest_force_ev_per_angstrom": 0.025, "relaxed_positions_of_atoms_that_moved_over_0.15_angstrom": {"O2": [10.63, 4.98, 4.43], "O9": [10.5, 5.56, 0.11], "O14": [7.76, 7.52, 0.09], "O18": [2.19, 3.54, 2.99], "O24": [11.43, 3.35, 1.85], "O31": [8.1, 4.94, 3.3], "O41": [3.79, 3.88, 5.66], "O53": [4.8, 2.96, 2.71], "O58": [4.37, 5.47, 2.57], "O64": [6.69, 7.09, 2.47], "Te80": [4.04, 3.85, 1.18], "Te91": [8.9, 4.52, 4.91], "Te96": [0.36, 3.96, 3.65], "H103": [2.69, 3.27, 15.91]}}, {"charge": "−1", "unpaired_electrons": 0, "lowest_of_the_charges_tried_at_fermi_levels": "above 2.49 eV", "formation_energy_in_hse06_ev": 2.48, "formation_energy_in_r2scan_ev": 2.07, "correction_included_in_hse06_ev": 0.08, "bonds_of_the_added_H": "O at 0.98 Å", "other_minima": [{"uncorrected_energy_over_this_in_hse06_ev": -0.27, "unpaired_electrons": 0, "carriers": "some trapped elsewhere in the film"}], "unpaired_electrons_tried_in_either_method": [0], "starts": {"HSE06": 2, "r²SCAN": 20}, "largest_force_ev_per_angstrom": 0.024, "relaxed_positions_of_atoms_that_moved_over_0.15_angstrom": {"O2": [10.54, 5.14, 4.36], "O14": [7.78, 7.58, 0.08], "O17": [1.03, 3.21, 6.6], "O18": [1.67, 3.1, 2.77], "O21": [0.72, 5.62, 2.9], "O24": [11.02, 3.55, 1.86], "O25": [9.13, 2.74, 4.33], "O31": [8.0, 5.0, 3.28], "O35": [9.12, 0.1, 3.67], "O38": [9.46, 2.58, 6.97], "O43": [0.56, 4.78, 10.42], "O48": [3.57, 1.89, 0.7], "O53": [4.72, 2.91, 2.79], "O54": [6.38, 3.29, 4.84], "O58": [4.51, 5.46, 2.59], "O59": [2.5, 7.56, 3.9], "O64": [6.74, 7.2, 2.44], "O67": [1.5, 5.36, 5.18], "O68": [11.04, 0.93, 5.35], "Te80": [4.17, 3.82, 1.12], "Te82": [9.22, 1.13, 5.43], "Te91": [8.84, 4.65, 4.89], "Te93": [6.57, 2.49, 3.02], "Te96": [0.14, 3.9, 3.59], "H103": [2.06, 3.28, 14.27]}}]}